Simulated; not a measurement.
{"formula": "MgGeTe2", "space_group": "R-3m", "property": "point defect", "of": {"defect": "interstitial Te"}, "method": {"name": "r²SCAN+rVV10 supercell at one k-point, searched from several starting structures in PBEsol, corrected for its size, and set against HSE06's band edges", "program": "VASP 6.6.1, with our DFT code for the band edges and the permittivity, and pydefect 0.10.1 for the correction"}, "notes": ["Only its likeliest places were calculated, so a lower one may have been missed. Only the nearest neighbours are listed, so longer bonds may be left out."], "caution": "Some of these results are doubtful; see the notes after them.", "values": {"host_band_gap_eV": 0.63, "stable_charges": [0], "further_charges_may_be_stable": true, "transition_levels": [], "formation_energy_with_fermi_level_at_valence_band_top_eV": {"0": 2.03, "-2": 3.74}, "formation_energy_with_fermi_level_in_mid_gap_eV": 2.03, "growth_for_these_energies": {"favours_the_defect": "most", "chemical_potentials_from_elements_at_0_K_eV": {"Te": -0.09}, "in_equilibrium_with": ["the phases into which the crystal would decompose, in its place", "solid MgTe from the Materials Project", "solid MgTe₂ from the Materials Project"]}, "opposite_growth": {"chemical_potentials_from_elements_at_0_K_eV": {"Te": -0.14}, "in_equilibrium_with": ["the phases into which the crystal would decompose, in its place", "elemental Ge", "solid GeTe from Alexandria"], "adds_to_formation_energy_eV": 0.05}}, "structure": {"cell": {"a": 4.226, "c": 20.531}, "sites": [["Mg", "3a", 0, 0, 0], ["Ge", "3b", 0, 0, 0.5], ["Te", "6c", 0, 0, 0.2508]], "relaxed_in": "r²SCAN+rVV10", "starting_structure": "a calculated one from the Alexandria database"}, "ground_state": {"method": "r²SCAN+rVV10", "program": "our DFT code", "energy_above_hull_meV_per_atom": 80, "magnetic_order": "none"}, "notes_on_the_results": {"notes": ["Charges from 0 to −2 were calculated, in a supercell of 48 atoms whose images lie 11.1 Å apart. There, at one mean-value k-point, away from Γ, VASP relaxed nine defect structures with PBEsol, and then, with r²SCAN+rVV10, the best at each charge that the defect held. A relaxation stops, often at its first step in the second functional, once it is predicted to gain under 4 meV more in the first or 8 meV in the second, and that gain is counted. One that runs out of steps may have up to 50 meV left. The size correction (after Kumagai and Oba) uses a static permittivity of 61 to over 200 by axis.", "Aligned by the mean electrostatic potential, HSE06's valence-band top lies 0.19 eV below r²SCAN+rVV10's, and its conduction-band bottom 0.02 eV above r²SCAN+rVV10's, whose gap is 0.42 eV with the supercell's settings. These values leave out spin–orbit coupling, which narrows the ground state's gap by 0.07 eV. Unless it is said below, a deep level stays put while those edges move, so its depth changes by that edge's shift.", "The defect is neutral at every Fermi level, with no level in the gap. No negative state was found to be stable in the gap (though the crossing (0/−2) lies only 0.23 eV inside the conduction band).", "At a charge of 0, it has 1 Te at 2.68 Å and 3 Ge at 2.77 to 2.81 Å, and one Te atom has moved 1.2 Å away from it.", "At a charge of −2 it or the atoms near it can rearrange, but the best such structure that was found misses being stable by 0.45 eV where it comes nearest: it has 3 Mg at 2.73 to 2.79 Å, 1 Ge at 2.80 Å and 2 Te at 2.96 to 3.22 Å, and one Te atom has moved 1.0 Å away from it.", "These energies put the crystal 80 meV per atom above its competing phases of other formulas, so it is taken as level with them, which narrows the chemical potentials' range or fixes them. From its element at 0 K, whatever else that would form, it costs 0.09 eV less.", "No run was made at a positive charge, since the search stops where PBEsol shows no level of the defect's own for more holes, so such a state isn't ruled out.", "No growth is in equilibrium with so unstable a crystal. Its own atoms' chemical potentials are on average 0.08 eV higher than those that are used, and one element's may be many times that, which would shift the formation energies, but not the levels.", "The remaining notes are on the crystal's structure and ground state.", "In r²SCAN+rVV10, a gap as narrow as this crystal's is often half the real one, or less."], "on_the_method": {"known_error": "This sort of defect wasn't checked systematically, but donors' levels deeper than 0.1 eV were 0.4 eV from measured ones on average, and anion vacancies' 0.6 eV; formation energies were 0.5 eV off for Schottky and Frenkel pairs, nearly all in halides, and a like calculation of neutral oxygen vacancies was 0.8 eV off."}}, "run_times": {"this_property": ["Our DFT code, r²SCAN single point, 2 runs (4 atoms): 5 s (108 k-points) and 5 s (392 k-points) on 4 vCPUs (AMD EPYC).", "Our DFT code, r²SCAN single point with band energies, 5 runs (4 atoms): from 5 s (242 k-points, bands at 19 k-points) to 9 s (242 k-points, bands at 150 k-points) on 4 vCPUs, summing to 33 s.", "Our DFT code, HSE06 single point with band energies (4 atoms, 196 k-points, bands at 7 k-points): 70 s on 16 vCPUs (Intel Xeon).", "Our DFT code, r²SCAN DFPT Γ-point phonons, permittivity and Born charges with their ground state (4 atoms, 196 k-points, 784-point k-mesh for the density and further k-points of its own for the field's response): 92 s on 4 vCPUs (Intel Xeon).", "Our DFT code, r²SCAN DFPT Γ-point phonons with their ground state (4 atoms, 500 k-points): 17 s on 16 vCPUs (Intel Xeon).", "pydefect, finite-size charge corrections, 5 runs: 2 to 3 s each on 4 vCPUs (AMD EPYC), summing to 13 s.", "Its runs, timed or not, include those on the perfect crystal, and any on an element, but not those behind its hull of competing phases."]}}